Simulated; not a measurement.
{"formula": "SbTe2Se6", "space_group": "C2/m", "property": "plasma frequency and Fermi velocity", "method": {"name": "r²SCAN+rVV10", "program": "The DFT code and BoltzTraP2 26.3.1", "known_error": "In our tests on 28 metals, its plasma frequencies missed the measured ones by 13% in the median and were mostly too high, most of all in the magnets Fe and FeSn, at 1.7 and 2.6 times the measured."}, "notes": ["BoltzTraP2 interpolated the bands from 262 irreducible k-points. The sums over the Fermi surface are at 300 K, without spin–orbit coupling. The plasma frequency is Drude's, unscreened. All electrons are taken to have one mean free path λ, which isn't calculated. Correlations that make electrons heavier are left out."], "values": {"plasma_frequency_eV": 1.99, "rms_fermi_velocity_1e5_m_per_s": 3.77, "resistivity_times_mean_free_path_1e-16_ohm_m2": 49.4, "lowest_plasma_frequency_eV": 1.58, "highest_plasma_frequency_eV": 2.21, "resistivity_times_mean_free_path_along_best_axis_1e-16_ohm_m2": 40.3, "resistivity_times_mean_free_path_along_worst_axis_1e-16_ohm_m2": 78.9}, "structure": {"cell": {"a": 16.924, "b": 3.878, "c": 7.674, "beta": 102.02}, "sites": [["Sb", "2a", 0, 0, 0], ["Te", "4i", 0.3335, 0, 0.6676], ["Se", "4i", 0.1696, 0, 0.0714], ["Se", "4i", 0.1643, 0, 0.598], ["Se", "4i", 0.496, 0, 0.2605]], "relaxed_in": "r²SCAN+rVV10", "starting_structure": "a calculated one from the Alexandria database"}, "ground_state": {"method": "r²SCAN+rVV10", "program": "dft", "energy_above_hull_meV_per_atom": 35, "magnetic_order": "none"}, "notes_on_the_results": {"notes": ["The plasma frequency is 2.21 eV along b, 2.13 at 36° from the normal to the bc plane and 1.58 at 36° from c, with a root mean square of 1.99.", "The resistivity times λ is 40.3 × 10⁻¹⁶ Ω m² along b, 43.0 at 33° from the normal to the bc plane and 78.9 at 33° from c, with a harmonic mean of 49.4."]}, "run_times": {"this_property": ["r²SCAN+rVV10 single point with band energies, 3 runs (9 atoms, 200 k-points): from 9 s (bands at 82 k-points) to 15 s (bands at 320 k-points) on 16 vCPUs (AMD EPYC), summing to 39 s.", "BoltzTraP2, band interpolation and Boltzmann transport, 2 runs (9 atoms, 3 bands): 2 s (82 irreducible k-points) and 2 s (262 irreducible k-points) on 4 vCPUs (AMD EPYC).", "Together these used 11 vCPU-minutes."]}}